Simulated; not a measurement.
{"formula": "C12H19BO4", "space_group": "P-1", "property": "refractive index and optical absorption", "method": {"name": "r²SCAN+rVV10 by independent particles, moved to HSE06's gap, without excitons, local fields, phonons or spin–orbit coupling", "program": "dft", "known_error": "In our tests on three crystals of molecules or rare-gas atoms the refractive index was 6 to 9% too high, partly because their relaxed cells are denser than the measured ones."}, "notes": ["Local fields, which are strong in a molecule or a molecular ion, would lower the index most along its bonds, and can halve the birefringence, though they hardly changed a carbonate's.", "The onsets rest on HSE06's gap, which is too narrow in such crystals, and leave out excitons, which lower a real edge and so take back much of that error, or reverse it. In our two tests, that gap lay 0.3 and 0.4 eV above the measured edge of absorption.", "Coordinates of k are in the reciprocal axes of the conventional cell.", "The remaining notes are on the crystal's structure and ground state.", "In a crystal of molecules, the gap in r²SCAN+rVV10 was typically 35 to 45% narrower than by G₀W₀ in our tests."], "structure": {"cell": {"a": 7.768, "b": 8.607, "c": 9.205, "alpha": 101.93, "beta": 91.5, "gamma": 92.46}, "sites": [["C", "2i", 0.0083, 0.2048, 0.2125], ["C", "2i", 0.1, 0.7031, 0.8757], ["C", "2i", 0.1171, 0.2397, 0.4642], ["C", "2i", 0.1395, 0.7959, 0.0333], ["C", "2i", 0.1311, 0.3388, 0.6055], ["C", "2i", 0.1846, 0.0892, 0.438], ["C", "2i", 0.2115, 0.2851, 0.7199], ["C", "2i", 0.263, 0.0382, 0.557], ["C", "2i", 0.2797, 0.1343, 0.7008], ["C", "2i", 0.3082, 0.7829, 0.3991], ["C", "2i", 0.3768, 0.5096, 0.2671], ["C", "2i", 0.3821, 0.6279, 0.4154], ["H", "2i", 0.0212, 0.8215, 0.0935], ["H", "2i", 0.0314, 0.5898, 0.8782], ["H", "2i", 0.0573, 0.9091, 0.7821], ["H", "2i", 0.0768, 0.4546, 0.6214], ["H", "2i", 0.1339, 0.1819, 0.1627], ["H", "2i", 0.1729, 0.0127, 0.329], ["H", "2i", 0.1713, 0.7665, 0.3656], ["H", "2i", 0.2105, 0.9084, 0.0336], ["H", "2i", 0.2189, 0.7274, 0.094], ["H", "2i", 0.22, 0.6747, 0.8184], ["H", "2i", 0.2232, 0.3616, 0.8297], ["H", "2i", 0.245, 0.4851, 0.2212], ["H", "2i", 0.3086, 0.5791, 0.497], ["H", "2i", 0.3775, 0.8348, 0.3172], ["H", "2i", 0.4267, 0.3964, 0.28], ["H", "2i", 0.4421, 0.1428, 0.046], ["H", "2i", 0.4544, 0.5539, 0.1855], ["H", "2i", 0.4373, 0.8827, 0.7154], ["H", "2i", 0.4846, 0.3486, 0.5413], ["B", "2i", 0.3732, 0.0839, 0.834], ["O", "2i", 0.0327, 0.2994, 0.3596], ["O", "2i", 0.327, 0.8907, 0.5408], ["O", "2i", 0.3787, 0.1835, 0.9695], ["O", "2i", 0.4533, 0.9409, 0.8177]], "relaxed_in": "r²SCAN+rVV10", "starting_structure": "a measured one from the Crystallography Open Database"}, "values": {"refractive_index_at_long_wavelengths": 1.67, "electronic_permittivity": 2.79, "refractive_index_at_589_nm": 1.7, "refractive_index_at_589_nm_by_polarisation": {"at 31° from a": 1.53, "at 44° from b": 1.74, "at 39° from c": 1.83}, "birefringence_at_long_wavelengths": 0.256, "birefringence_at_589_nm": 0.295, "abbe_number": 27, "onset_of_direct_absorption_at_1_per_μm_eV": 4.52, "onset_above_band_gap_eV": 0.04, "onset_of_direct_absorption_at_10_per_μm_eV": 4.63, "direct_absorption_at_589_nm_per_μm": 0, "efficiency_of_an_ideal_solar_cell_0.5_μm_thick_by_direct_absorption_percent": 0.0}, "ground_state": {"method": "r²SCAN+rVV10", "program": "dft", "energy_above_hull_meV_per_atom": 144, "magnetic_order": "none"}, "notes_on_the_results": {"notes": ["Every transition is moved up by 0.78 eV, which makes the least direct gap 4.48 eV, as in HSE06. That is also its band gap.", "The transition across r²SCAN+rVV10's least direct gap, at the zone-boundary point k = (0.5, −0.5, 0), is forbidden or nearly so: its Kane energy 2|p|²/m is under 0.01 eV. The first transition at that point whose mean Kane energy is 1 eV or more lies 0.19 eV higher.", "Some polarisation reaches 1 per μm at 4.49 eV, and at 6.59 eV all of them do, a spread of 2.10 eV. The first polarisation lies nearly perpendicular to the ab plane and the last at 17° from a, 77° apart.", "Up to 11 eV, the mean ε₂, smoothed by 0.1 eV, has peaks of 2.1 at 4.7 eV, 2.7 at 5.1 eV, 2.2 at 5.7 eV and 0.95 at 7.4 eV.", "The remaining notes are on the crystal's structure and ground state.", "Its volume ends 6% smaller than in the measured structure from which it began. The calculation leaves out thermal and zero-point expansion."]}, "run_times": {"this_property": ["HSE06 single point with band energies (72 atoms, 12 k-points, bands at 7 k-points): 43 s on 32 vCPUs (Intel Xeon).", "r²SCAN+rVV10 single point with independent-particle optics (72 atoms, 36 k-points, 251 bands, k·p interpolation between the k-points): 53 s on 16 vCPUs (Intel Xeon).", "r²SCAN+rVV10 single point with independent-particle optics (72 atoms, 36 k-points, 1 k-point for the optics, 103 empty bands): 27 s on 16 vCPUs (Intel Xeon).", "Together these used 44 vCPU-minutes."]}}